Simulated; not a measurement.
{"formula": "FrNa2Cu3P2", "space_group": "R-3m", "property": "spin–orbit splittings at the band edges", "method": {"name": "r²SCAN with spin–orbit coupling", "program": "dft", "known_error": "In our tests on 11 semiconductors with no atom heavier than tellurium, r²SCAN's split-off energies were typically 5% under the measured ones (in Carrier and Wei, arXiv:cond-mat/0403409), while its gaps are usually too narrow, and its spin splittings have had only one test against measurement (Sakano et al., arXiv:1205.3005)."}, "notes": ["The bands, and so the gap, were made self-consistent with spin–orbit coupling, with no atom moved.", "The crystal has an inversion, which with time reversal keeps every level twofold, so no band's spins are split.", "Coordinates of k are in the reciprocal axes of the conventional cell.", "The remaining notes are on the crystal's structure and ground state.", "Nearly all the compounds of Fr from which the hull is built are copies of like elements' compounds, so a missing competing phase is likelier than usual."], "values": {"r²SCAN_gap_without_the_coupling_eV": 0.56, "r²SCAN_gap_with_the_coupling_eV": 0.54, "valence_top_at": "zone-boundary point k = (0, 0, 1.5)", "conduction_bottom_at": "zone-boundary point k = (0, 0, 1.5)", "valence_spin_splitting_meV": 0, "valence_spin_splitting_coefficient_α_eV_Å": 0, "conduction_spin_splitting_meV": 0, "conduction_spin_splitting_coefficient_α_eV_Å": 0}, "structure": {"cell": {"a": 5.208, "c": 24.15}, "sites": [["Fr", "3a", 0, 0, 0], ["Na", "6c", 0, 0, 0.4333], ["Cu", "9d", 0.5, 0, 0.5], ["P", "6c", 0, 0, 0.236]], "relaxed_in": "r²SCAN", "starting_structure": "a guess, made by putting other elements into another crystal's structure, with its cell estimated from like compounds, by learned potentials and a fit to DFT's volumes"}, "ground_state": {"method": "r²SCAN", "program": "dft", "energy_above_hull_meV_per_atom": 0, "magnetic_order": "none"}, "notes_on_the_results": {"notes": ["Without the coupling, neither edge is a threefold level that lies clear of the other bands, so no split-off energy is given.", "The remaining notes are on the crystal's structure and ground state.", "At its size, the gap in r²SCAN is typically 20 to 40% too narrow, by our tests, and can be under half the real one."]}, "run_times": {"this_property": ["r²SCAN+SOC single point with band energies (8 atoms, 108 k-points, with a search for the band edges over many further k-points): 64 s on 16 vCPUs (Intel Xeon)."]}}